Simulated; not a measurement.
{"formula": "Ca2PtGa", "space_group": "R3m", "property": "relaxed structure and formation energy", "method": {"name": "r²SCAN+rVV10", "program": "our DFT code", "known_error": "On layered crystals in our tests, it missed measured formation enthalpies by 0.08 eV per atom and volumes by 1.9% on average. Its competing phases and elements may have used any of our builds. Put on one zero, their energies agreed within 0.13 meV per atom in nine of ten, but about one magnetic run in fifty ended in another state."}, "notes": ["A learned potential took the relaxation's first steps, and DFT finished it. No distortion of lower symmetry was looked for, except any that an order of spins or orbitals brings, so the crystal may be unstable against one.", "The values with spin–orbit coupling rest on a further run, with no atom moved. All the others leave it out. In our tests on six compounds, our DFT code and VASP differed by 0.01 eV per atom on average in the coupling's effect on the formation energy.", "The hull is built from a list of measured and predicted phases of these elements, in the same method. Most of those were relaxed by a learned potential and then loosely by DFT, which in a few left the potential's cell as it was.", "In our tests the cohesive energies of 22 transition metals missed by 0.4 eV per atom on average, and a compound carries its elements' errors in proportion.", "The states at the Fermi level are averaged over about 0.1 eV.", "A label such as Ca1 counts that element's sites, in the structure's order.", "The formation energy is relative to fcc Ca, fcc Pt and α-Ga.", "Our list of phases has no other structure of this formula, so none was compared."], "values": {"formation_energy_eV_per_atom": -0.721, "energy_above_hull_meV_per_atom": 100, "cohesive_energy_eV_per_atom": 4.12, "band_gap_eV": 0.0, "states_at_fermi_level_per_eV_per_atom": 0.59, "unenhanced_sommerfeld_coefficient_mJ_per_K2_per_mol_of_atoms": 1.4, "density_g_per_cm3": 5.02, "volume_Å3_per_atom": 28.51, "magnetic_order": "none", "formation_energy_with_spin_orbit_eV_per_atom": -0.708, "band_gap_with_spin_orbit_eV": 0.0, "states_at_fermi_level_with_spin_orbit_per_eV_per_atom": 0.61, "dimensions_of_bonding": 2, "is_polar": true, "nearest_neighbours_Å": {"Pt–Ga": 2.5, "Ca–Ga": 3.08, "Ca–Pt": 3.08}, "neighbours": {"Ca1": "3 Pt at 3.08 Å and 3 Ga at 3.09 Å", "Ca2": "3 Ga at 3.08 Å and 3 Pt at 3.09 Å", "Pt": "3 Ga at 2.50 Å and 6 Ca (3 at 3.08 and 3 at 3.09 Å)", "Ga": "3 Pt at 2.50 Å and 6 Ca (3 at 3.08 and 3 at 3.09 Å)"}, "shortest_distances_of_other_pairs_Å": {"Ca–Ca": 3.63}, "lowest_mixture_of_other_formulas": [{"formula": "Ca3Pt2Ga2", "space_group": "Pbcm", "share_of_atoms": 0.597, "formation_energy_eV_per_atom": -0.912, "structure_is_from": "the Materials Project"}, {"formula": "Ca5Pt2Ga", "space_group": "I4/mcm", "share_of_atoms": 0.318, "formation_energy_eV_per_atom": -0.73, "structure_is_by_analogy": true}, {"formula": "Ca8Ga7", "space_group": "P2_13", "share_of_atoms": 0.085, "formation_energy_eV_per_atom": -0.517, "structure_is_by_analogy": true}], "energy_above_that_mixture_meV_per_atom": 100}, "structure": {"cell": {"a": 4.325, "c": 21.119}, "sites": [["Ca", "3a", 0, 0, 0], ["Ca", "3a", 0, 0, 0.1719], ["Pt", "3a", 0, 0, 0.4188], ["Ga", "3a", 0, 0, 0.7529]], "relaxed_in": "r²SCAN+rVV10", "before_relaxation": {"source": "a guess, made by putting other elements into a known structure and scaling its cell", "space_group": "R3m", "cell": {"a": 4.271, "c": 21.987}, "sites": [["Ca", "3a", 0, 0, 0], ["Ca", "3a", 0, 0, 0.1739], ["Pt", "3a", 0, 0, 0.4202], ["Ga", "3a", 0, 0, 0.7537]]}}, "notes_on_the_results": {"notes": ["The strongest bonds, judged by their lengths, form layers, and the shortest contact between those is Ca–Ca at 4.23 Å.", "No moments survive from a start with parallel spins."]}, "run_times": {"relaxation_and_ground_state": ["The learned potential PET-MAD, first guess at the structure, which DFT may not use (4 atoms): 13 s on 4 vCPUs (AMD EPYC).", "Our DFT code, r²SCAN+rVV10 single point, 3 runs (4 atoms): from 7 s (256 k-points, light settings) to 14 s (81 k-points, spin-polarised) on 4 vCPUs (AMD EPYC), summing to 30 s.", "Our DFT code, r²SCAN+rVV10 relaxation, 2 runs (4 atoms, 392 k-points): 10 s (2 steps) and 19 s (7 steps) on 4 vCPUs (AMD EPYC).", "Our DFT code, r²SCAN+rVV10 relaxation (4 atoms, 2,048 k-points, 6 steps): 18 s on 16 vCPUs (AMD EPYC).", "Our DFT code, r²SCAN+rVV10 single point with band energies (4 atoms, 500 k-points, bands at 213 k-points): 14 s on 4 vCPUs (AMD EPYC).", "Our DFT code, r²SCAN+rVV10 single point with density of states (4 atoms, 1,323 k-points): 21 s on 4 vCPUs (AMD EPYC).", "Our DFT code, r²SCAN+rVV10+SOC single point with density of states (4 atoms, 1,323 k-points): 27 s on 16 vCPUs (AMD EPYC).", "Together these used 19 vCPU-minutes."]}}